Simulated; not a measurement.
{"formula": "Ni2FeSe4", "space_group": "C2/m", "property": "Raman spectrum", "method": {"name": "harmonic modes at Γ, from force constants by displacements in r²SCAN", "program": "The DFT code, with our own scripts for the modes and their symmetries", "known_error": "In our tests on 8 metals, half of 23 measured Raman lines were met within 2.1%, but three were 13 to 15% off."}, "notes": ["Only a few kinds of bond are examined in naming a mode's motion, so it may also stretch others.", "The lines' areas aren't calculated.", "Scattering by magnons is left out.", "The k-points can move a metal's low modes far: in our tests a denser mesh raised one by half in one metal, and made a large imaginary one real in another.", "The remaining notes are on the crystal's structure and ground state.", "A real form can lie above another if it is made at high pressure or temperature. DFT can also misrank two forms, as r²SCAN puts rutile above anatase, and hcp Co above bcc.", "A non-collinear magnetic order, of which none was calculated, may be lower.", "Without a U, r²SCAN can turn an insulating sulfide or selenide with moments into a metal, as r²SCAN did GaV₄S₈ in our tests, though most such metals had no gap in HSE06 either.", "r²SCAN can give a metal moments that are too large, or that the real one lacks, and can choose the wrong order."], "caution": "Some of these results are doubtful; see the notes after them.", "values": {"lines_allowed_by_symmetry": 9, "strongest_line_cm-1": null, "strongest_line_percent_of_area": null, "strongest_line_efficiency_1e-9_per_cm_per_sr": null, "total_efficiency_1e-9_per_cm_per_sr": null, "lines": [{"frequency_cm-1": 100, "symmetry": "Ag", "kinetic_energy_and_motion": "Se 82%, Ni 18%"}, {"frequency_cm-1": 101, "symmetry": "Bg", "kinetic_energy_and_motion": "Se 64%, Ni 36%"}, {"frequency_cm-1": 127, "symmetry": "Ag", "kinetic_energy_and_motion": "Se 79%, Ni 21%"}, {"frequency_cm-1": 140, "symmetry": "Bg", "kinetic_energy_and_motion": "Se 100%"}, {"frequency_cm-1": 167, "symmetry": "Ag", "kinetic_energy_and_motion": "Se 92%"}, {"frequency_cm-1": 182, "symmetry": "Ag", "kinetic_energy_and_motion": "Se 59%, Ni 41%"}, {"frequency_cm-1": 214, "symmetry": "Bg", "kinetic_energy_and_motion": "Ni 64%, Se 36%; stretches Ni–Se"}, {"frequency_cm-1": 215, "symmetry": "Ag", "kinetic_energy_and_motion": "Ni 81%, Se 19%; stretches Ni–Se"}, {"frequency_cm-1": 229, "symmetry": "Ag", "kinetic_energy_and_motion": "Se 68%, Ni 32%; stretches Ni–Se"}], "optical_modes_by_where_symmetry_allows_them": {"Raman": "6Ag + 3Bg", "infrared": "3Au + 6Bu"}}, "structure": {"cell": {"a": 12.672, "b": 3.609, "c": 6.26, "beta": 119.18}, "sites": [["Ni", "4i", 0.2585, 0, 0.2729], ["Fe", "2a", 0, 0, 0], ["Se", "4i", 0.1265, 0, 0.4556], ["Se", "4i", 0.3646, 0, 0.0295]], "relaxed_in": "r²SCAN", "starting_structure": "a calculated one from the Materials Project"}, "ground_state": {"method": "r²SCAN", "program": "dft", "energy_above_hull_meV_per_atom": 48, "magnetic_order": "ferrimagnetic"}, "notes_on_the_results": {"notes": ["In r²SCAN the crystal has no gap, so any laser would be in resonance.", "A separate calculation of its harmonic spectrum, by frozen waves, found no imaginary mode at its own wavevectors.", "The remaining notes are on the crystal's structure and ground state.", "Another structure of this formula, one built by analogy in space group Fd-3m, lies 44 meV per atom below the crystal."]}, "run_times": {"this_property": ["r²SCAN finite-difference Γ-point phonons with their ground state (7 atoms, 768 k-points, spin-polarised): 20 min on 16 vCPUs (Intel Xeon)."]}}